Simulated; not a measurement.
{"defect": "B in place of C", "passivant": "H", "place": "6.4 Å into the 4H-SiC from interface 1, the Si face, (0001), of 4H-SiC under SiO₂", "stack": "SiO₂ on the polar faces of 4H-SiC", "series": ["H beside B on the C site of 4H-SiC in a stack of SiO₂ on the polar faces of 4H-SiC, by its depth at interface 1, the Si face, (0001), of 4H-SiC under SiO₂"], "model": "The clean cell has 282 atoms and is 11.1 × 11.1 Å in the plane. It repeats 15 Å of 4H-SiC and 11 Å of amorphous SiO₂, with no vacuum. In the plane the 4H-SiC has r²SCAN's lattice constant (a = 3.078 Å). The film is one small, fully bonded network of about 2.2 g/cm³, which stands in for the glass. Interface 1 has 11 Si–O bonds to the film, with one C adatom on three Si. Interface 2 has eight C–Si and three C–O bonds to the film. The cell is one of 48 networks that were annealed by switching bonds under a model of springs, with eight H atoms on chosen sorts of site. The learned potential PET-MAD relaxed the lowest, and r²SCAN chose among eight for a low energy, a clean gap, a small field in the channel and a usual density. The cell was aged until 47 anneals and pushes with PET-MAD proposed nothing that r²SCAN put 0.01 eV lower. r²SCAN then relaxed its atoms and its period. A real interface has many local structures, and this is only one.", "method": "Plane-wave PAW DFT in our DFT code, with waves that fade out about a cutoff of 510 eV and end at 561, the one k-point (¼, ¼, ¼) and 0.01 eV of Gaussian smearing. The meta-GGA r²SCAN and the screened hybrid HSE06 each relaxed all the atoms, at a fixed lattice. The learned potential PET-MAD, which knows no charge, relaxed 50 starts of the bare defect and 72 with the passivant, and proposed their forms. Rough neutral single points, and then the relaxed states' orbitals, suggested which charges could be stable with the Fermi level between about -0.3 and 3.4 eV on HSE06's scale below. No charge past ±4 was tried, nor past ±2 in a cell that differs from the clean one only by an O atom or an added H. r²SCAN relaxed the likeliest forms, and any that were built by rule, with the charge +4, +3, +2, +1, 0 or −1 when bare and +4, +3, +2, +1, 0, −1 or −2 with the passivant. In each charge that the bare defect or the passivated one held, it also relaxed any new form among the lowest two that another learned potential found from those forms and 32 or more distortions. For the bare and the passivated defect that search had two rounds, whose starts and forms are counted together, repeats included. The second had more and other distortions, and handed up to twice as many forms to r²SCAN. HSE06 relaxed the lowest of them, and further starts. Each charge's lowest state was then solved again with a free spin and a search for lower electronic states. A charge counts only if it stays at the defect, and its periodic images are removed by this study's own solution of Komsa and Pasquarello's model for layered dielectrics. The single points are only of the charges that HSE06 holds. So small a cell can't show a shallow level. A layer's band edges are calculated apart, in the same functional on a k-mesh, and lined up by the potential at its inner atoms. They are the bulk material's, and lack a thin layer's confinement, though a monolayer's are those of the lone sheet. A crystal's have r²SCAN's shift from spin–orbit coupling, which nothing else has, and a glass's lie in the tails of its bands. No energy has vibrations or temperature.", "known_errors": "Against 10 measured activation energies of H₂'s reaction with dangling bonds and of the H's loss, with zero-point terms, HSE06 was 0.35 eV off on average (16% of their size). That missed our marks, but beat predicting no change between like cases. The others' mean misses were: HISS 0.36 eV (17%), r²SCAN 0.39 eV (18%). At the Si and Ge of a channel, its barriers counted from H₂ in the gas were on average 0.33 eV too low (21%), and its energies to free an H atom 0.48 eV too high (18%). Some of the measured barriers count from H₂ dissolved in the oxide, which could move that first error by 0.1 eV (6%) either way. Those are all in Si, SiGe, SiC or SiO₂, and no other material's, passivant's or step's energy was checked. r²SCAN's anharmonic X–H stretches were on average 2.6% from 12 measured ones, some of them on free surfaces. That failed our check, as it did no better between like cases than predicting no change. Against 10 measured levels of dangling bonds at Si and SiC under SiO₂, HSE06 was 0.58 eV off on average (28% of the gap). That failed our check, as it did no better between like cases than predicting no change. On Si its +1/0 levels were on average 0.31 eV too low (28%), and its 0/−1 levels 0.13 eV too high (12%). On SiC those of a C adatom over a second-layer C, which may not be the measured centre, were 2.01 eV too high (62%). On the hollow site, which was tried afterwards, its +1/0 level was 0.43 eV too low (13%), and its 0/−1 level 0.92 eV too high (28%). Against 46 measured levels of main-group defects in bulk crystals, placed in the middle of such stacks' channels, HSE06 gave a value for 43, and was 0.13 eV off on average (7% of the gap). That missed our marks, but beat predicting no change between like cases. Against 24 measured levels of transition metals placed likewise, HSE06 was 0.18 eV off on average (13% of the gap). That passed our check. Against 9 measured levels in insulators, which are less surely assigned, HSE06 gave a value for 7, and was 0.54 eV off on average (8% of the insulator's calculated gap), mostly too low. That missed our marks, but beat predicting no change between like cases. Against 36 measured valence offsets at insulators, HSE06 was 0.73 eV off on average (36% of their size), mostly too low. That missed our marks, but beat predicting no change between like cases. HSE06's isotropic hyperfine couplings were a median of 22% from 9 measured ones. That missed our marks, but beat predicting no change between like cases. This stack's HSE06 barrier for holes from 4H-SiC into amorphous SiO₂, at its (0001) face, is 0.64 eV (23%) under the median of 4 laboratories' measurements, which span 1.1 eV. This stack's HSE06 barrier for electrons from the valence edge of 4H-SiC into amorphous SiO₂, at its (0001) face, is 0.72 eV (12%) under one laboratory's measurement. A 4×4 k-mesh moved r²SCAN's formation energies of seven defects by up to 0.03 eV (about 1%) in a stack on Si that is 12 Å wide, and a Si vacancy's by 0.18 eV (about 5%) in one of 11 Å. The search for forms had one round unless the method says two, and it can miss a lower one, above all in a glass. After one round, a harder search put some charge over 0.1 eV lower in r²SCAN in 18 of 70 random defects, by 0.55 eV on average (19% of those formation energies) and up to 1.3. After two, a third round did so in 8 of 50 others, by 0.47 eV on average (23% of those formation energies) and up to 1.0. A state with fewer than two unpaired electrons had our DFT code's light search for lower electronic states, and its standard one lowered none of 180 such states. In 139 defects, VASP's r²SCAN levels on the same structures differed by 0.02 eV on average (0.8% of the first layer's HSE06 gap). In 73 cases drawn at random, a wider search from another seed found a passivated form over 0.1 eV lower in r²SCAN for 21, by up to 3.44 eV (74% of its binding energy). In 69 cases, VASP's r²SCAN binding energy on the same structures differed by 0.03 eV on average (0.5%).", "notes": ["In HSE06's charge −2 the passivant isn't bonded to B283, as it is in the rest. A level between the two sorts moves the passivant, which may have a barrier.", "The lone interstitial: In HSE06's charge +1 it brings the new bonds Si87–H283 and C102–H283. In HSE06's charge −1 it brings the new bonds Si76–H283, Si81–H283, Si87–H283 and Si116–H283.", "Bare: In r²SCAN charge +1 has another spin than in HSE06.", "With the passivant: At a level outside the gap of 4H-SiC, one of the two charges would in time give its carrier to those bands. It stays at the defect here, since this thin cell's gap is wider or its own atoms hold it."], "conventions": "Edges, levels and orbitals count from each functional's own valence edge of 4H-SiC, where that layer comes nearest to the bare defect, though a lone interstitial inside that layer counts from the edge at its own place. A built-in field makes that edge vary with depth, which moves any energy that changes the charge. A binding energy is what it takes to remove the passivant, and a reaction energy is negative where passivation gives energy off. An energy at an edge or at mid-gap has the Fermi level there in 4H-SiC, and each defect in its lowest held charge. Atoms keep their numbers in the clean stack, added ones follow those, and z runs across the layers. Each near atom is at its periodic image nearest the defect, so a bond may cross the cell's edge. An IAO charge is an atom's charge in our DFT code's intrinsic atomic orbitals.", "band_edges_eV": {"HSE06": {"4H-SiC": {"valence": 0.0, "conduction": 3.13}, "amorphous SiO₂": {"valence": -2.08, "conduction": 5.39}}, "HISS": {"4H-SiC": {"valence": 0.0, "conduction": 3.67}, "amorphous SiO₂": {"valence": -2.46, "conduction": 6.09}}, "TASK": {"4H-SiC": {"valence": 0.0, "conduction": 2.96}, "amorphous SiO₂": {"valence": -1.91, "conduction": 6.59}}, "r²SCAN": {"4H-SiC": {"valence": 0.0, "conduction": 2.6}, "amorphous SiO₂": {"valence": -1.67, "conduction": 4.69}}, "G₀W₀ from HSE06, in the bulk crystal, on HSE06's scale, with no like correction to the defect's levels": {"known_error": "G₀W₀'s edges aren't shown to be better than the hybrids'. It has no vertex terms or vibrations, its gap of Si is 1.41 eV, or 26% over the 1.12 measured at room temperature, and a start from r²SCAN made seven crystals' gaps 6 to 15% narrower.", "4H-SiC": {"valence": -0.68, "conduction": 3.01}}}, "binding_energy_eV": {"against a free H atom": {"with both in charge 0": {"HSE06": 2.67, "HISS": 2.78, "r²SCAN": 2.56}, "with both in charge −1": {"HSE06": -0.19, "HISS": -0.37, "r²SCAN": -0.08}, "at the valence edge": {"HSE06": 2.65, "HISS": 2.6, "r²SCAN": 2.56}, "at mid-gap": {"HSE06": 1.73, "HISS": 1.78, "r²SCAN": 1.65}, "at the conduction edge": {"HSE06": 0.85, "HISS": 0.92, "r²SCAN": 0.8}}, "against interstitial H, as found at one place 7.0 Å into the 4H-SiC": {"at the valence edge, where HSE06 gives that the charge +1": {"HSE06": 0.98, "r²SCAN": 1.22}, "at mid-gap, where HSE06 gives that the charge +1": {"HSE06": 1.62, "r²SCAN": 1.61}, "at the conduction edge, where HSE06 gives that the charge −1": {"HSE06": -0.37, "r²SCAN": -0.36}}}, "reaction_energy_at_mid-gap_eV": {"exchanging atoms with H₂ molecules": {"HSE06": 0.53, "HISS": 0.48, "r²SCAN": 0.68}}, "effect on the gap of 4H-SiC": {"bare, it has a deep level in the gap; with the passivant, it has a deep level in the gap": ["HSE06", "HISS", "TASK", "r²SCAN"]}, "lowest_held_charges_as_the_Fermi_level_rises_through_that_gap": {"bare": {"HSE06": ["+1", "0", "−1"], "HISS": ["+1", "0", "−1"], "TASK": ["0", "−1"], "r²SCAN": ["0", "−1"]}, "passivated": {"HSE06": ["0", "−2"], "HISS": ["0", "−2"], "TASK": ["0", "−2"], "r²SCAN": ["0", "−2"]}}, "charge_transition_levels_eV": {"bare": {"+1/0": {"HSE06": 0.02, "HISS": 0.18, "TASK": -0.13, "r²SCAN": -0.13}, "0/−1": {"HSE06": 0.63, "HISS": 0.84, "TASK": 0.42, "r²SCAN": 0.39}}, "passivated": {"0/−1, which are never the lowest together in HSE06": {"HSE06": 3.49, "HISS": 3.98, "TASK": 3.32, "r²SCAN": 3.03}, "0/−2": {"HSE06": 2.79, "HISS": 3.19, "TASK": 2.54, "r²SCAN": 2.38}, "−1/−2, which are never the lowest together in HSE06": {"HSE06": 2.1, "HISS": 2.39, "TASK": 1.75, "r²SCAN": 1.72}}}, "agreement_of_the_functionals": {"spread_of_the_binding_energy_at_mid-gap": "0.13 eV, or 8% of HSE06's binding energy", "all_give_the_reaction_with_the_elements_one_sign": true}, "bare_at_mid-gap_in_HSE06": [{"charge": "−1", "net_spin_moment_mu_B": 0, "atoms": [{"atom": "B283", "bonds_angstrom": {"Si116": 1.906, "Si117": 1.909, "Si110": 1.91, "Si87": 1.917}, "bond_angles_degrees": [109.0, 109.0, 109.5, 109.5, 109.6, 110.1], "iao_charge": -1.18}], "new_bonds_angstrom": {"Si87–B283": 1.92, "Si110–B283": 1.91, "Si116–B283": 1.91, "Si117–B283": 1.91}, "largest_move_of_a_host_atom_angstrom": {"within 5 Å": 0.03, "beyond": 0.02}, "localised_orbitals": [{"eV": 0.23, "spin": "both", "filling": 1.0, "share_on_the_near_atoms": 0.7, "largest_shares": {"B283": 0.22, "Si87": 0.1, "C69": 0.05, "C125": 0.05}}, {"eV": 0.36, "spin": "both", "filling": 1.0, "share_on_the_near_atoms": 0.71, "largest_shares": {"B283": 0.22, "Si116": 0.08, "Si110": 0.07, "C97": 0.06}}, {"eV": 0.48, "spin": "both", "filling": 1.0, "share_on_the_near_atoms": 0.62, "largest_shares": {"B283": 0.17, "Si117": 0.07, "C91": 0.05, "C104": 0.05}}], "included_correction_for_periodic_images_eV": 0.09}], "passivated_in_HSE06": [{"charge": "0", "net_spin_moment_mu_B": 0, "atoms": [{"atom": "B283", "bonds_angstrom": {"H284": 1.186, "Si116": 1.941, "Si117": 1.944}, "bond_angles_degrees": [111.1, 120.6, 128.2], "iao_charge": -1.04}, {"atom": "H284", "bonds_angstrom": {"B283": 1.186, "Si87": 1.699, "Si110": 1.724}, "bond_angles_degrees": [85.6, 88.5, 171.5], "iao_charge": 0.12}], "new_bonds_angstrom": {"Si87–H284": 1.7, "Si110–H284": 1.72, "Si116–B283": 1.94, "Si117–B283": 1.94, "B283–H284": 1.19}, "largest_move_of_a_host_atom_angstrom": {"within 5 Å": 0.16, "beyond": 0.03}, "included_correction_for_periodic_images_eV": 0.0, "near_atoms_angstrom": {"H284": [0.16, 0.45, -0.35], "B283": [-0.16, -0.45, 0.35], "Si110": [0.28, 1.36, 1.12], "Si87": [-0.18, -0.52, -1.7], "Si117": [1.18, -1.72, 0.98], "Si116": [-1.93, -0.94, 0.97], "C97": [1.96, 1.75, 0.34], "C64": [1.55, 0.01, -2.22], "C94": [-1.01, 2.52, 0.36], "C62": [-1.45, 0.77, -2.21], "Si82": [1.96, 1.74, -1.56], "Si79": [-1.01, 2.49, -1.55], "C104": [2.86, -1.21, 0.34], "C69": [-0.6, -2.24, -2.22], "C91": [-3.19, 0.3, 0.35], "C101": [0.7, -3.43, 0.32], "C132": [1.13, -1.7, 2.9], "C96": [-2.3, -2.69, 0.33], "C131": [-1.88, -0.95, 2.87]}}, {"charge": "−1", "net_spin_moment_mu_B": 1, "atoms": [{"atom": "B283", "bonds_angstrom": {"H284": 1.333, "Si110": 1.927, "Si117": 1.927}, "bond_angles_degrees": [108.6, 125.1, 126.3], "iao_charge": -1.04}, {"atom": "H284", "bonds_angstrom": {"B283": 1.333, "Si116": 1.694, "Si87": 1.699}, "bond_angles_degrees": [80.5, 81.0, 161.5], "iao_charge": 0.01}], "new_bonds_angstrom": {"Si87–H284": 1.7, "Si110–B283": 1.93, "Si116–H284": 1.69, "Si117–B283": 1.93, "B283–H284": 1.33}, "largest_move_of_a_host_atom_angstrom": {"within 5 Å": 0.13, "beyond": 0.04}, "hirshfeld_spins": {"Si116": 0.08, "Si87": 0.08, "B283": 0.08, "H284": 0.07}, "hyperfine_couplings_MHz": [{"atom": "H284", "isotope": "H-1", "isotropic": 204.2, "principal_values": [196.0, 199.2, 217.5]}, {"atom": "Si87", "isotope": "Si-29", "isotropic": -91.0, "principal_values": [-102.2, -86.5, -84.2]}, {"atom": "Si116", "isotope": "Si-29", "isotropic": -86.5, "principal_values": [-98.8, -81.6, -79.3]}, {"atom": "Si117", "isotope": "Si-29", "isotropic": -25.5, "principal_values": [-35.0, -21.5, -20.1]}], "localised_orbitals": [{"eV": 3.11, "spin": "up", "filling": 1.0, "share_on_the_near_atoms": 0.67, "largest_shares": {"H284": 0.14, "B283": 0.1, "Si116": 0.06, "Si87": 0.05}}], "included_correction_for_periodic_images_eV": 0.08}, {"charge": "−2", "net_spin_moment_mu_B": 0, "atoms": [{"atom": "B283", "bonds_angstrom": {"Si110": 1.907, "Si116": 1.91, "Si117": 1.912, "Si87": 1.924}, "bond_angles_degrees": [108.8, 109.3, 109.4, 109.6, 109.7, 110.0], "iao_charge": -1.18}, {"atom": "H284", "bonds_angstrom": {"Si86": 1.791, "Si80": 1.791, "Si81": 1.802, "Si113": 1.828}, "bond_angles_degrees": [108.8, 109.0, 109.6, 109.7, 109.8, 110.0], "iao_charge": -0.31}], "new_bonds_angstrom": {"Si80–H284": 1.79, "Si81–H284": 1.8, "Si86–H284": 1.79, "Si87–B283": 1.92, "Si110–B283": 1.91, "Si113–H284": 1.83, "Si116–B283": 1.91, "Si117–B283": 1.91}, "largest_move_of_a_host_atom_angstrom": {"within 5 Å": 0.09, "beyond": 0.04}, "localised_orbitals": [{"eV": 0.55, "spin": "both", "filling": 1.0, "share_on_the_near_atoms": 0.52, "largest_shares": {"B283": 0.22, "Si87": 0.1, "C69": 0.05, "C125": 0.05}}, {"eV": 0.68, "spin": "both", "filling": 1.0, "share_on_the_near_atoms": 0.63, "largest_shares": {"B283": 0.21, "Si116": 0.08, "Si110": 0.06, "C96": 0.06}}, {"eV": 0.81, "spin": "both", "filling": 1.0, "share_on_the_near_atoms": 0.53, "largest_shares": {"B283": 0.17, "Si117": 0.07, "C91": 0.05, "C104": 0.05}}, {"eV": 1.12, "spin": "both", "filling": 1.0, "share_on_the_near_atoms": 0.69, "largest_shares": {"H284": 0.25, "C66": 0.05, "C95": 0.05, "C101": 0.05}}], "included_correction_for_periodic_images_eV": 0.33}], "hydrogen's_vibrations_in_r²SCAN": {"charge": "0", "harmonic_modes_of_its_H_with_all_other_atoms_held_per_cm": [352, 1451, 2494], "their_zero_point_energy_eV": {"H": 0.266, "D": 0.188}}, "higher_forms_with_the_passivant": {"charge 0": {"HSE06": [{"eV_higher": 0.03, "net_spin_moment_mu_B": 0, "new_bonds_angstrom": {"Si87–H284": 1.71, "Si110–B283": 1.94, "Si116–H284": 1.7, "Si117–B283": 1.94, "B283–H284": 1.19}}], "r²SCAN": [{"eV_higher": 0.03, "net_spin_moment_mu_B": 0, "new_bonds_angstrom": {"Si87–H284": 1.71, "Si110–B283": 1.94, "Si116–H284": 1.7, "Si117–B283": 1.94, "B283–H284": 1.19}}, {"eV_higher": 0.95, "net_spin_moment_mu_B": 0, "new_bonds_angstrom": {"Si87–B283": 1.94, "C101–H284": 1.13, "Si110–B283": 1.93, "Si116–B283": 1.92, "Si117–B283": 1.9, "Si117–H284": 1.67}}, {"eV_higher": 1.02, "net_spin_moment_mu_B": 0, "new_bonds_angstrom": {"C69–H284": 1.14, "Si87–B283": 1.91, "Si87–H284": 1.66, "Si110–B283": 1.93, "Si116–B283": 1.92, "Si117–B283": 1.93}}, {"eV_higher": 3.25, "net_spin_moment_mu_B": 2, "new_bonds_angstrom": {"Si87–B283": 1.93, "Si110–B283": 1.93, "Si116–B283": 1.94, "Si117–B283": 1.99}}]}, "charge −1": {"r²SCAN": [{"eV_higher": 0.07, "net_spin_moment_mu_B": 1, "new_bonds_angstrom": {"Si87–B283": 1.94, "Si110–H284": 1.68, "Si116–B283": 1.93, "Si117–H284": 1.68, "B283–H284": 1.31}}, {"eV_higher": 0.6, "net_spin_moment_mu_B": 1, "new_bonds_angstrom": {"Si87–B283": 1.92, "Si110–B283": 1.91, "Si116–B283": 1.91, "Si117–B283": 1.91}}]}, "charge −2": {"HSE06": [{"eV_higher": 0.16, "net_spin_moment_mu_B": 0, "new_bonds_angstrom": {"Si76–H284": 1.71, "Si81–H284": 1.75, "Si87–B283": 1.93, "Si110–B283": 1.89, "Si116–B283": 1.92, "Si117–B283": 1.89}}], "r²SCAN": [{"eV_higher": 0.16, "net_spin_moment_mu_B": 0, "new_bonds_angstrom": {"Si76–H284": 1.71, "Si81–H284": 1.75, "Si87–B283": 1.93, "Si110–B283": 1.89, "Si116–B283": 1.92, "Si117–B283": 1.89}}, {"eV_higher": 0.38, "net_spin_moment_mu_B": 0, "new_bonds_angstrom": {"Si87–B283": 1.89, "Si110–B283": 1.89, "Si113–H284": 1.64, "Si116–B283": 1.91, "Si117–B283": 1.92, "Si117–H284": 1.82}}]}}, "charges_tried_and_not_held_with_the_passivant": {"r²SCAN": {"+4": "a hole lay in the stack's own filled states, wholly or in part", "+3": "a hole lay in the stack's own filled states, wholly or in part"}}, "run_times": ["r²SCAN relaxation in our DFT code, 19 runs (282 to 283 atoms): 48 to 201 s each on 16 vCPUs (AMD EPYC).", "search of the defect's forms with the learned potential PET-MAD, 6 runs (282 to 283 atoms): 214 to 900 s each on 16 vCPUs (AMD EPYC, Intel Xeon).", "r²SCAN single point with a search for lower states in our DFT code, 4 runs (282 to 283 atoms): 88 to 113 s each on 16 vCPUs (AMD EPYC).", "r²SCAN rough single points on the proposed forms in our DFT code, 15 runs (282 to 283 atoms): 55 to 238 s each on 16 vCPUs (AMD EPYC, AMD EPYC 9755, Intel Xeon).", "r²SCAN relaxation in our DFT code, 46 runs (282 to 283 atoms): 10 to 53 s each on one H100.", "relaxations with a learned potential, and not DFT, 18 runs (282 to 283 atoms): 4 to 18 s each on one shared H100.", "r²SCAN single point with a search for lower states in our DFT code, 6 runs (282 to 283 atoms): 11 to 26 s each on one H100.", "HSE06 relaxation in our DFT code, 6 runs (282 to 283 atoms): 197 to 437 s each on 16 vCPUs (AMD EPYC).", "HSE06 single point with a search for lower states in our DFT code, 4 runs (282 to 283 atoms): 28 to 41 s each on one H200.", "HSE06 relaxation in our DFT code, 11 runs (282 to 283 atoms): 14 to 35 s each on one H100.", "HSE06 single point with a search for lower states in our DFT code, 6 runs (282 to 283 atoms): 30 to 111 s each on one H100.", "HISS single point with a search for lower states in our DFT code, 6 runs (282 to 283 atoms): 45 to 141 s each on one H100.", "HISS single point with a search for lower states in our DFT code (282 atoms): 53 s on one H200.", "TASK single point with a search for lower states in our DFT code, 6 runs (282 to 283 atoms): 11 to 21 s each on one H100.", "TASK single point with a search for lower states in our DFT code (282 atoms): 84 s on 16 vCPUs (AMD EPYC).", "r²SCAN displacements of hydrogen in our DFT code (283 atoms): 239 s on 16 vCPUs (Intel Xeon 6975P-C)."]}